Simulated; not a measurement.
{"formula": "SrNi2O4", "space_group": "P2_1/m", "property": "orbital make-up of the electronic states", "method": {"name": "r²SCAN+U (U = 2.4 eV on Ni), with Löwdin's projections of the states", "program": "our DFT code", "known_error": "In our tests on eleven compounds of Cr to Ni, VASP's U, which acts on other orbitals than our DFT code's, gave the d states 1 to 9 points more of the valence edge, in one made the lowest empty state another band's, and moved the d states' centre up by up to 0.4 eV and the anion's p down by up to 0.6 in the five where those were compared, while another choice of orbitals often changes a share by 10 to 60% of itself."}, "notes": ["Our DFT code projects the states on free atoms' orbitals, made orthogonal by Löwdin's method, and our own script averages over energy, so counts and shares are approximate.", "A shell's centre is the mean energy of the middle 80% of its filled states, over all its element's atoms, and its marks are the means around their 10% and 90% points. Its count includes its share of the bonds, so a formally empty shell has one too.", "What a shell has below the lowest energy that is counted, as in the 2s bands of N, O and F, is left out, so its count can be short.", "Energies are from the valence-band top, and states are counted down to −12 eV. A shell may have gaps between its marks, so its centre is a mean and needn't be a level. Weight in a distant band can pull a mark far out, and the centre too.", "The U lowers the filled states of the shell that it acts on and raises the empty ones, so these figures depend on its size.", "The shares of the highest filled and the lowest empty state are means over any states that are degenerate with them. Those within 0.3 eV can differ, since a flatter band nearby can outweigh that state.", "The rest of the states lies in shells that aren't named, such as most elements' outer s, or in no orbital, as between the atoms. Most metals' empty p shells aren't projected on, so their neighbours' counts and shares take in part of that weight.", "The empty d shell of Sr is projected on for the shares, and not for the counts.", "The d shell of Sr is wide enough to take in part of the neighbours' states, so its weight in the filled states can be too high.", "The remaining notes are on the crystal's structure and ground state.", "In our tests on oxides, the gap in r²SCAN with a U missed measured ones by 0.5 eV on average, and was about as often too wide as too narrow.", "r²SCAN+U can choose the wrong magnetic order, or give one to a crystal that really has none.", "With a U, an order of the d orbitals can distort a crystal far more than it really does."], "caution": "The crystal's structure or ground state is in some doubt; see the notes after the results.", "structure": {"cell": {"a": 4.979, "b": 11.416, "c": 5.923, "beta": 90.42}, "sites": [["Sr", "2e", 0.1245, 0.25, 0.2922], ["Sr", "2e", 0.5392, 0.25, 0.8], ["Ni", "2a", 0, 0, 0], ["Ni", "2c", 0, 0, 0.5], ["Ni", "4f", 0.4991, 0.0062, 0.2523], ["O", "4f", 0.1782, 0.5829, 0.2769], ["O", "4f", 0.1824, 0.5906, 0.7809], ["O", "4f", 0.3199, 0.0949, 0.0288], ["O", "4f", 0.3239, 0.0925, 0.5338]], "relaxed_in": "r²SCAN+U (U = 2.4 eV on Ni)", "starting_structure": "a guess, made by putting other elements into a known structure and scaling its cell"}, "values": {"filled_shells": {"Ni 3d": {"electrons_per_atom": 8.1, "centre_eV": -3.8, "lower_mark_eV": -6.0, "upper_mark_eV": -1.7}, "O 2p": {"electrons_per_atom": 5.1, "centre_eV": -3.42, "lower_mark_eV": -5.9, "upper_mark_eV": -1.2}}, "shares_within_0.3_eV_of_the_valence_band_top_percent": {"O 2p": 70, "Ni 3d": 27, "Sr 4d": 1, "the rest": 2}, "shares_within_0.3_eV_of_the_conduction_band_bottom_percent": {"O 2p": 50, "Ni 3d": 42, "Sr 4d": 3, "the rest": 5}, "shares_of_the_highest_filled_state_percent": {"O 2p": 71, "Ni 3d": 26, "Sr 4d": 1, "the rest": 2}, "shares_of_the_lowest_empty_state_percent": {"O 2p": 47, "Ni 3d": 43, "Sr 4d": 3, "the rest": 7}, "other_spins_edge_below_the_valence_band_top_eV": 0.96, "other_spins_edge_above_the_conduction_band_bottom_eV": 1.36, "top_and_bottom_have_opposite_spins": false}, "ground_state": {"method": "r²SCAN+U", "program": "our DFT code", "energy_above_hull_meV_per_atom": 57, "magnetic_order": "ferromagnetic", "kind_of_order_is_decided_in_this_method": false}, "notes_on_the_results": {"notes": ["The remaining notes are on the crystal's structure and ground state.", "The crystal's relaxation began in space group Pmmn with 28 atoms in the primitive cell, and didn't keep that symmetry.", "The magnetic order is undecided, since the lowest states are too close to rank with confidence.", "The gap depends on the order: in r²SCAN+U and on the same k-points, another state, with opposed spins and no net moment, has a gap that is 0.11 eV wider.", "The electrons with a U may settle in several states, and this is the lowest that a search found in this cell."]}, "run_times": {"this_property": ["Our DFT code, r²SCAN+U single point with density of states, 2 runs (28 atoms, 90 k-points, 550-point k-mesh for the density of states, spin-polarised): 2.8 to 2.9 min each on 16 vCPUs (AMD EPYC).", "Of these, the runs added for the analysis of the shells (methods run: r²SCAN+U) used 47 vCPU-minutes.", "Of these, the runs added for the analysis of the band edges (methods run: r²SCAN+U) used 44 vCPU-minutes.", "A calculation may also rest on runs that weren't added for it."]}}